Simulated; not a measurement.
{"formula": "C4H4BrN2NaO3", "space_group": "C2/c", "property": "point defect", "of": {"defect": "F on O's site", "site": ["O", "8f", 0.1535, 0.3596, 0.8571]}, "method": {"name": "HSE06 supercell at one k-point, with the atoms held where r²SCAN+rVV10 left them after a search in PBEsol, and corrected for its size", "program": "VASP 6.6.1, with our DFT code for the band gap and the permittivities, and pydefect 0.10.1 for the correction"}, "notes": ["Charges from +3 to −1 were calculated, in a supercell of 180 atoms whose images lie 12.8 Å apart. There, at one mean-value k-point, away from Γ, VASP relaxed 18 defect structures with PBEsol, and then, with r²SCAN+rVV10, the best at each charge that the defect held. A relaxation stops, often at its first step in the second functional, once it is predicted to gain under 4 meV more in the first or 8 meV in the second, and that gain is counted. One that runs out of steps may have up to 50 meV left. The size correction (after Kumagai and Oba) uses a static permittivity of 3.8 to 5.0 by axis. Of three sites it is on the one that is lowest at a charge of +1, by 0.07 and 0.13 eV in PBEsol. Its other charges were started only there, and on another site its levels may differ.", "Only the nearest neighbours are listed, so longer bonds may be left out.", "The remaining notes are on the crystal's structure and ground state.", "The gap in r²SCAN+rVV10 is typically 20 to 30% too narrow, by our tests."], "caution": "Some of these results are doubtful; see the notes after them.", "structure": {"cell": {"a": 14.031, "b": 7.128, "c": 13.854, "beta": 103.03}, "sites": [["Na", "4e", 0, 0.1212, 0.25], ["Na", "4e", 0, 0.6339, 0.25], ["C", "8f", 0.1132, 0.1022, 0.6157], ["C", "8f", 0.1657, 0.083, 0.4599], ["C", "8f", 0.2135, 0.0473, 0.6699], ["C", "8f", 0.2246, 0.4556, 0.8915], ["O", "8f", 0.0454, 0.1258, 0.6565], ["O", "8f", 0.1535, 0.3596, 0.8571], ["O", "8f", 0.1489, 0.1151, 0.3709], ["N", "8f", 0.101, 0.1347, 0.5164], ["N", "8f", 0.2505, 0.493, 0.9917], ["H", "8f", 0.0377, 0.2005, 0.4791], ["H", "8f", 0.2044, 0.4464, 0.0349], ["H", "8f", 0.2107, 0.0359, 0.2349], ["H", "8f", 0.2483, 0.3221, 0.3021], ["Br", "8f", 0.0847, 0.3701, 0.125]], "relaxed_in": "r²SCAN+rVV10", "starting_structure": "a measured one from the Crystallography Open Database"}, "values": {"host_band_gap_eV": 4.47, "stable_charges": [1, 0, -1], "transition_levels": [{"charges": "+1/0", "above_valence_band_eV": 1.94, "below_conduction_band_eV": 2.53}, {"charges": "0/-1", "above_valence_band_eV": 2.04, "below_conduction_band_eV": 2.43}]}, "ground_state": {"method": "r²SCAN+rVV10", "program": "our DFT code", "energy_above_hull_meV_per_atom": 88, "magnetic_order": "none"}, "notes_on_the_results": {"notes": ["VASP then ran HSE06 on four of the defect's structures and on the perfect cell, with the atoms held. Those are the states that were stable in r²SCAN or might become so, and the hybrid hasn't tested any other charge. The valence-band top is the perfect cell's highest level, moved by r²SCAN's step from its k-point to the true top, and the gap of 4.5 eV is HSE06's by our DFT code.", "As the Fermi level rises through the gap, the defect's charge goes from +1 to 0, then −1. (+1/0) lies 1.94 eV above the valence-band top and 2.53 eV below the conduction-band bottom. (0/−1) lies 2.04 eV above the valence-band top and 2.43 eV below the conduction-band bottom.", "Counting from the valence-band top, the study from r²SCAN+rVV10's energies, in the same gap, has (+1/0) at 1.85 eV; (0/−1) at 2.02 eV.", "At a charge of +1, it has 1 C at 1.31 Å, where O had 1 C at 1.21 Å. At a charge of 0, with one unpaired electron and 66% of the atoms' spin on one C, it has 1 C at 1.38 Å, where O had 1 C at 1.21 Å. At a charge of −1, it has 1 C at 1.43 Å, where O had 1 C at 1.21 Å, and lies 0.5 Å off the site, and one H atom has moved 1.7 Å towards the defect's site.", "At a charge of 0, HSE06 leaves a force of 0.8 eV/Å, net of any in the perfect cell, on an atom, so that state might gain up to some tenths of an eV by relaxing.", "The charge 0 is stable by only 0.05 eV, which is within this method's error, so it may not be stable at all. HSE06 often makes so wide a gap too narrow, by a few tenths of an eV or, in the widest, by over 2 eV, so levels may lie further from one edge or both than is given, and one just inside the true gap may be missed.", "The remaining notes are on the crystal's structure and ground state.", "Its volume ends 5% smaller than in the measured structure from which it began."], "on_the_method": {"known_error": "Twenty donors' levels were 0.13 eV from measured ones on average, but the eight deeper than 0.1 eV were 0.3 off and the worst 1.2."}}, "run_times": {"this_property": ["Our DFT code, r²SCAN single point, 2 runs (60 atoms): 8 s (16 k-points) and 14 s (72 k-points) on 16 vCPUs (AMD EPYC).", "Our DFT code, r²SCAN single point with band energies, 3 runs (60 atoms): from 11 s (16 k-points, bands at 6 k-points) to 41 s (36 k-points, bands at 4 k-points) on 16 vCPUs, summing to 77 s.", "Our DFT code, HSE06 single point (60 atoms, 15 k-points): 2.3 min on 32 vCPUs (Intel Xeon).", "Our DFT code, r²SCAN DFPT Γ-point phonons, permittivity and Born charges with their ground state (60 atoms, 16 k-points, further k-points of its own for the field's response): 2.5 min on 16 vCPUs (AMD EPYC).", "pydefect, finite-size charge corrections, 44 runs: 2 to 4 s each on 4 vCPUs, summing to 2.0 min.", "Its runs, timed or not, include those on the perfect crystal, and the semilocal search for the defect's structures."]}}